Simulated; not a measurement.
{"property": "migration barrier, by several methods", "host": "SiC", "host_structure": "3C", "defect": "interstitial Ru", "charge": 2, "unpaired_electrons": 0, "definition": "The highest point of the lowest path that was found on which the guest can travel without end in at least one direction, counted from the defect's lowest form (a form is a relaxed local minimum), at a fixed charge and spin. As for diffusion in equilibrium, the path needn't pass through that form, though a guest that starts there has to get out of it first. The guest may take a host atom's site while that atom stays beside it (within 3.3 Å for the lowest form, unless the path has a lower one, and about 4.7 Å on the way, or 0.3 Å more in the larger cell). It leaves out the energy to form the defect, and any trapping at others. That path is r²SCAN's, for travel in all three dimensions. A rough first look in r²SCAN tried the charges +4, +3, +2, +1 and 0, and set aside +4 and +3, for which it had no lowest form that held its carriers. This one was taken as the lowest of the rest over part of the gap. It needn't be the stable one at a given Fermi level.", "in_every_method": "The structures are r²SCAN's, in fixed supercells on the host's r²SCAN lattice, and the other methods' values are at those. A method shares the doubts of those that it builds on. There is no zero-point, thermal or spin–orbit term, and the two functionals have no added dispersion term. The values are for supercells with no spin polarisation, and a state with opposite moments on two parts of the defect can be lower. A charged cell has a uniform background, and no correction, which would nearly cancel in a barrier.", "check_against_measurements": "Only the two functionals were set against measurements of anything like this defect. The search can miss a lower form or path, which no later method would mend, and a measured barrier can include trapping or be along a harder direction.", "methods": [{"method": "r²SCAN", "program": "dft", "how": "Plane-wave PAW DFT, on the host's r²SCAN lattice, with the supercell fixed and all atoms free. Forms were relaxed from many starts and joined by climbing-image elastic bands, in r²SCAN at 420 eV, in 128 sites with one mean-value k-point. The search then went on from its low forms and hops in 250 sites with one mean-value k-point. In all it took 164 relaxations and 123 bands in r²SCAN. r²SCAN's barrier is from single points on the deciding structures, at 520 eV with 2×2×2 k-points. Those runs were made earlier, and aren't among the times below.", "known_error": "It missed 10 loosely measured barriers of interstitials, most in nitrides, by 0.43 eV on average (at worst 1.15 too low).", "barrier_eV": 3.18}, {"method": "HSE06", "program": "dft", "how": "r²SCAN's value, plus the change from r²SCAN to HSE06 in self-consistent single points, in 128 sites at 520 eV with one mean-value k-point.", "known_error": "With its own structures it did about as well as r²SCAN on those.", "barrier_eV": 3.53}, {"method": "RPA+ on r²SCAN's orbitals", "program": "dft", "how": "r²SCAN's value, plus the change from r²SCAN to exact exchange with random-phase correlation and a local short-range correction, evaluated once on r²SCAN's orbitals. That is for the whole cell of 128 sites at 500 eV, without the cores' correlation, at the one k-point (½, ½, 0).", "known_error": "It wasn't checked on this sort of defect, and was no nearer than r²SCAN to other guests' measured barriers. Another k-point moved its change by up to 0.24 eV in a test with a small gap, and by 0.03 or less in four others.", "barrier_eV": 3.42, "each_run_with_its_scf": ["21.6 minutes on 32 vCPUs, with 24 GiB", "22.6 minutes on 32 vCPUs, with 24 GiB"]}, {"method": "RPA+ on HSE06's orbitals", "program": "dft", "how": "HSE06's value, plus the change from HSE06 to exact exchange with random-phase correlation and a local short-range correction, evaluated once on HSE06's orbitals. That is for the whole cell of 128 sites at 500 eV, without the cores' correlation, at the one k-point (½, ½, 0).", "known_error": "It wasn't checked on this sort of defect, and was no nearer than r²SCAN to other guests' measured barriers. Other k-points moved its change by up to 0.05 eV in five hops in Si and Ge.", "barrier_eV": 3.47, "each_run_with_its_scf": ["28.2 minutes on 32 vCPUs, with 38 GiB", "27.4 minutes on 32 vCPUs, with 38 GiB"]}, {"method": "CCSD(T) embedded in RPA+", "program": "dft", "how": "The value in RPA+ on HSE06's orbitals, plus the change when coupled cluster with singles, doubles and perturbative triples replaces it for 70 electrons on and around 1 Ru, 4 Si and 7 C, in the same cell and at the same k-point. It keeps about 8 to 11 virtual natural orbitals for each occupied one, with an MP2 correction for more. The rest of the crystal stays in RPA+.", "known_error": "It wasn't checked on this sort of defect, and was no nearer than r²SCAN to other guests' measured barriers. A larger region or more virtual orbitals moved it by up to 0.03 eV in five simple closed-shell hops.", "barrier_eV": 3.56, "each_run_with_its_scf_and_rpa": ["53.4 minutes on 60 vCPUs, with 56 GiB", "68.3 minutes on 60 vCPUs, with 56 GiB"]}], "warnings_in_those_runs": {"correlation_precision": "With these settings, the correlated method runs partly below double precision."}, "structures": {"about": "r²SCAN's places in the smaller cell, in Å, of the atoms near the change, at the minimum and then at the saddle, where like atoms are paired by nearness. The saddle needn't lie beside the minimum, so the arrows needn't show a single hop, and an atom's periodic image may be nearer to the guest than the place that is shown. A star marks CCSD(T)'s region.", "unit_cell_ang": [[4.356, 0.0, 0.0], [0.0, 4.356, 0.0], [0.0, 0.0, 4.356]], "supercell_ang": [[0.0, 8.713, 8.713], [8.713, 0.0, 8.713], [8.713, 8.713, 0.0]], "atoms": ["Ru* 0.00 0.00 0.00 → -0.50 -0.47 0.47", "Si* -1.24 -1.23 1.24 → -1.14 -2.38 1.15", "C* -2.25 -2.25 2.25 → -2.37 -2.40 2.37", "C* 0.00 -2.21 0.00 → 0.16 -2.36 -0.16", "C* -2.21 0.00 0.00 → -2.29 0.12 -0.15", "C* 0.00 0.00 2.21 → 0.14 0.11 2.28", "Si* 1.24 -1.23 -1.24 → 1.17 -1.05 -1.16", "Si* -1.24 1.24 -1.24 → -1.13 1.18 -1.19", "Si* 1.24 1.24 1.24 → 1.18 1.17 1.13", "C* 0.00 0.00 -2.21 → -0.01 0.02 -2.22", "C* 2.21 0.00 0.00 → 2.22 0.02 0.01", "C* 0.00 2.21 0.00 → -0.01 2.17 0.01", "C 0.00 -4.35 2.18 → -0.03 -4.27 2.15", "C -2.18 -4.35 0.00 → -2.15 -4.27 0.04", "Si -1.08 -3.29 3.30 → -1.13 -3.33 3.43", "Si -3.30 -3.29 1.08 → -3.43 -3.33 1.13", "Si 1.11 -3.28 1.11 → 1.24 -3.32 1.09", "Si -1.11 -3.28 -1.11 → -1.08 -3.32 -1.24", "Si -3.30 -1.07 3.30 → -3.30 -1.08 3.29", "Si -1.09 -5.45 1.09 → -1.09 -5.45 1.09", "Si -3.28 -1.10 -1.11 → -3.30 -1.10 -1.11", "Si 1.11 -1.10 3.28 → 1.11 -1.10 3.29", "Si -3.28 1.11 1.11 → -3.28 1.10 1.09", "Si -1.11 1.11 3.28 → -1.09 1.09 3.27"]}, "run_times": ["r²SCAN single point, in the DFT code, 2 runs (129 atoms): 12 s each on 16 vCPUs (AMD EPYC).", "HSE06 single point, in the DFT code, 2 runs (129 atoms): 54 to 56 s each on 16 vCPUs (AMD EPYC).", "RPA+ single point on r²SCAN's orbitals, in the DFT code, 2 runs (129 atoms): 1,299 to 1,359 s each on 32 vCPUs (AMD EPYC).", "RPA+ single point on HSE06's orbitals, in the DFT code, 2 runs (129 atoms): 1,646 to 1,693 s each on 32 vCPUs (AMD EPYC).", "CCSD(T) within RPA+ single point on HSE06's orbitals, in the DFT code, with no result, 2 runs (129 atoms): 2,454 to 2,713 s each on 32 vCPUs (AMD EPYC).", "CCSD(T) within RPA+ single point on HSE06's orbitals, in the DFT code, 2 runs (129 atoms): 3,206 to 4,101 s each on 60 vCPUs (AMD EPYC, Intel Xeon)."]}